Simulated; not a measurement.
{"step": "Ta(N(CH3)2)2* + H* → Ta(N(CH3)2)* + HN(CH3)2*", "face": "Al₃Ta(110)", "about": "Part of a network of reactions for the thermal atomic layer deposition of Al3Ta on itself. The slab was cut from the crystal at rev-vdW-DF2's lattice (a = 3.846, c = 8.550 Å), and is 8.1 Å thick, with its lowest 57% of atoms held and Al outermost. In rev-vdW-DF2 it had the lowest surface energy of 23 endings of 9 low-index faces that aren't polar, each in its smallest cell, at chemical potentials midway between those of the film's equilibria with its two neighbouring solids. In rev-vdW-DF2's tests of this slab with Cl, CO and an adatom, a finer k-mesh than the energies' moved an energy of adsorption by up to 0.01 eV (0.7%), a wider cell (where the site was the same) by 0.01 eV (0.6%), and more held layers by 0.04 eV (2.3%), where the percentages are of those energies' mean size.", "method": "Plane-wave PAW DFT in our DFT code. rev-vdW-DF2 made the structures and vibrations, from starts that learned potentials proposed, and r²SCAN+rVV10, optB88-vdW and RPBE are single points on those structures. optB88-vdW is close kin to rev-vdW-DF2, so their agreement shows little, and RPBE has no dispersion, so it binds large fragments too weakly. A star marks what is adsorbed. Each fragment is alone in its cell on a clean face, where a film that grows is crowded and rough. Energies are electronic, with no zero-point energy unless they say so. The slab is Al66Ta18, with its lowest 48 atoms held, in a cell of 1.40 nm² by 25 Å, with a dipole correction. Its k-mesh is 2×2 shifted for structures and 3×3 for energies, which are extrapolated from a Gaussian smearing of 0.2 eV. Each energy had a search for lower electronic states. rev-vdW-DF2's also tested for a magnet, and the other methods have spin only where it found one. Wavenumbers are with the slab held still, so by the reduced mass the stretch of a bond to one of its atoms is too low, by up to about half where that atom is much the lighter. Reactants and products are each at their lowest found, and apart, from runs that aren't among those timed here. Atoms count as bonded within 1.22 times the sum of their covalent radii plus 0.1 Å, and hollows of different stacking aren't told apart.", "search": "The learned potential PET-MAD began 18 scans and 40 guesses with the bonds half made, and refined the lowest. Another learned potential climbed from 32 copies of the lowest tops. DFT tried 2 of the lowest paths, and a lower one may exist. Moves between sites and conformers are taken to be faster than the step. One calculator jumped between all these structures, which is the likely cause of any warning on its trajectory's energy.", "known_errors": ["Against 15 barriers of small molecules on Ru, Rh, Ir and NiAl, derived from measurements (three are those of functionals that match molecular beams, one of them RPBE), the mean absolute error was 0.41 eV (46% of the mean size) in rev-vdW-DF2, 0.50 (55%) in r²SCAN+rVV10, 0.35 (39%) in optB88-vdW and 0.16 (18%) in RPBE. On average rev-vdW-DF2 put the 7 from the gas 0.56 eV (77%) too low, the 5 splittings on the surface 0.29 eV (31%) too low and the 3 recombinations 0.28 eV (22%) too high. In rev-vdW-DF2, 29 differences between them of over 0.2 eV (0.87 on average) were 58% off, and 86% had the right sign. So rev-vdW-DF2 missed our pass mark (0.2 eV and 25%, with differences under 50% off and 85% right in sign). RPBE met it. Trends between faces are barely tested. No measured case had a halogen, a precursor or a large ligand, or was on Mo or a silicide.", "In all 26 whole reactions that were checked against tabulated enthalpies (of metal halides, carbonyls and RuO₄), all four methods put the way from the gaseous precursor to the film too far uphill, by a mean 1.6 to 1.9 eV a molecule (47% to 57% of the mean size). Their spread doesn't show this error, and how it's shared among the steps is unknown.", "A random 162 steps were searched again on PET-MAD alone, about three times as hard and from another seed. In rev-vdW-DF2 its top was over 0.1 eV lower (about 14% of a typical barrier) in 24, and that much higher in 11. Only 10 of the lower ones were converged saddles that lead to the products, and those were at most 0.5 eV lower.", "As a test of the program alone, VASP made r²SCAN+rVV10 single points on the same structures for 1099 steps of smaller fragments without spin. Its barriers differed from our DFT code's by a mean 0.004 eV (0.6% of their mean size), and by at most 0.03."], "outcome": "The top is a saddle that was converged on DFT's forces, with a negative curvature along its mode. DFT relaxations from its two sides gave the structures before and after it. Those could stop at 0.05 eV/Å, so either may be a shelf and no true minimum. It's the highest point of a path of several stages, not all of which DFT followed.", "top_above_the_reactants_eV": {"rev-vdW-DF2": 1.22, "r²SCAN+rVV10": 1.26, "optB88-vdW": 1.25, "RPBE": 0.77, "range": "0.49 eV, 44% of their mean size (0.04 eV without RPBE)"}, "reaction_energy_eV": {"rev-vdW-DF2": 0.39, "r²SCAN+rVV10": 0.29, "optB88-vdW": 0.41, "RPBE": -0.26, "range": "0.67 eV, 199% of their mean size (0.12 eV without RPBE)", "signs": "differ, but only by RPBE's"}, "rates": {"about": "By transition-state theory, at kT/h over the highest in free energy of the top and the two sides, with no tunnelling, diffusion or count of equivalent paths. Where two fragments meet, a constant is per site, and is to be multiplied by both coverages. The adsorbate's atoms vibrate harmonically on a rigid slab, with imaginary modes and those under 50 cm⁻¹ raised to that, which understates the entropy of what is loosely bound.", "°C": [200, 300, 400], "forward": {"rev-vdW-DF2_zero_point_change_to_the_top_eV": 0.14, "rev-vdW-DF2_prefactor_over_the_top_at_300_°C_per_s": "1.6e+14", "log10_rate_constant_per_s": {"rev-vdW-DF2": [-0.3, 2.3, 4.0], "r²SCAN+rVV10": [-0.7, 1.9, 3.8], "optB88-vdW": [-0.6, 2.0, 3.9], "RPBE": [4.5, 6.2, 7.4], "range": [5.2, 4.3, 3.6], "range_without_RPBE": [0.4, 0.4, 0.2]}}, "backward": {"rev-vdW-DF2_zero_point_change_to_the_top_eV": -0.06, "rev-vdW-DF2_prefactor_over_the_top_at_300_°C_per_s": "4.5e+12", "log10_rate_constant_per_s": {"rev-vdW-DF2": [4.5, 5.9, 7.0], "r²SCAN+rVV10": [3.0, 4.7, 5.9], "optB88-vdW": [4.4, 5.9, 6.9], "RPBE": [2.3, 4.2, 5.4], "range": [2.2, 1.7, 1.6], "range_without_RPBE": [1.5, 1.2, 1.1]}}}, "in_rev-vdW-DF2": {"apart": {"Ta(N(CH3)2)2*": "Ta to 4 Al and 1 Ta; N to 1 Al (×2)", "H*": "H to 2 Al", "Ta(N(CH3)2)*": "Ta to 5 Al", "HN(CH3)2*": "N to 1 Al"}, "along_the_path": {"before": {"eV_against_the_top_on_the_structures_mesh": -1.06, "parting_Ta1–N6_Å": 2.34, "forming_N6–H20_Å": 1.04, "bonded": "Ta to 4 Al and 1 Ta"}, "top": {"eV_against_the_top_on_the_structures_mesh": 0.0, "parting_Ta1–N6_Å": 3.22, "forming_N6–H20_Å": 1.03, "bonded": "Ta to 4 Al and 1 Ta"}, "after": {"eV_against_the_top_on_the_structures_mesh": -0.44, "parting_Ta1–N6_Å": 3.98, "forming_N6–H20_Å": 1.03, "bonded": "Ta to 5 Al and 1 Ta; N to 1 Al"}}, "at_the_top": {"bonds_to_the_slab_Å": {"Ta1–Ta(s)": [2.65], "Ta1–Al(s)": [2.73, 2.8, 2.81, 2.92]}, "own_bonds_Å": {"C2–N6": 1.47, "N6–C7": 1.47, "Ta1–C11": 2.67, "Ta1–N15": 2.0, "C11–N15": 1.46, "N15–C16": 1.44}, "bader_charge_e": -0.14, "bader_charges_e": {"Ta1": 0.41, "C2": 0.32, "N6": -1.03, "C7": 0.32, "C11": 0.29, "N15": -1.13, "C16": 0.35}, "work_function_eV": {"clean": 4.01, "with_it": 3.23}, "d_band_centre_of_the_bonded_atoms_when_clean_eV": 0.47, "largest_move_of_a_slab_atom_Å": 0.24, "wavenumbers_cm-1": "112i 43 50 57 64 79 82 92 110 115 136 167 176 194 235 272 276 303 335 382 505 832 890 930 999 1040 1050 1053 1100 1122 1156 1158 1223 1228 1367 1384 1385 1406 1410 1413 1413 1428 1430 1440 1450 1460 1460 2716 2845 2876 2880 2892 2894 2914 2966 2966 2977 3008 3015 3289", "structure_Å": "Ta1 0.00 0.00 1.27; C2 -0.50 -3.10 3.50; H3 -0.88 -3.66 4.37; H4 -0.03 -3.80 2.79; H5 0.27 -2.39 3.83; N6 -1.56 -2.36 2.80; C7 -2.31 -1.45 3.68; H8 -2.77 -1.98 4.54; H9 -1.63 -0.68 4.07; H10 -3.10 -0.96 3.10; C11 0.86 0.97 3.61; H12 1.60 1.79 3.66; H13 -0.07 1.43 3.18; H14 0.61 0.65 4.64; N15 1.31 -0.14 2.78; C16 2.60 -0.65 3.16; H17 2.62 -0.92 4.24; H18 2.84 -1.55 2.58; H19 3.40 0.10 2.99; H20 -2.21 -3.03 2.38; Ta(s) 0.18 -0.08 -1.37; Al(s) -1.29 2.16 0.21; Al(s) 1.48 -2.19 0.04; Al(s) 1.47 2.07 0.10; Al(s) -1.23 -2.25 0.10"}}, "run_times": ["a search for a fragment's poses with the learned potential PET-MAD (103 atoms): 881 s on 16 vCPUs (AMD EPYC).", "a search for a step's saddles with the learned potential PET-MAD (104 atoms): 1,785 s on 16 vCPUs (AMD EPYC).", "rev-vdW-DF2 search for a saddle and its ends in our DFT code, with the learned potential PET-MAD choosing the steps (104 atoms): 1,756 s on 16 vCPUs (Intel Xeon).", "rev-vdW-DF2 relaxation of a slab in our DFT code (84 atoms): 35 s on 16 vCPUs (AMD EPYC).", "rev-vdW-DF2 single point on a slab in our DFT code, with a search for lower electronic states, 3 runs (84 to 104 atoms): 18 to 258 s each on 16 vCPUs (AMD EPYC).", "r²SCAN+rVV10 single point on a slab in our DFT code, with a search for lower electronic states, 2 runs (84 to 104 atoms): 126 to 167 s each on 16 vCPUs (AMD EPYC).", "optB88-vdW single point on a slab in our DFT code, with a search for lower electronic states, 2 runs (84 to 104 atoms): 29 to 70 s each on 16 vCPUs (AMD EPYC, Intel Xeon).", "RPBE single point on a slab in our DFT code, with a search for lower electronic states, 2 runs (84 to 104 atoms): 28 to 58 s each on 16 vCPUs (AMD EPYC, Intel Xeon).", "searches for saddles and their ends with a learned potential, and not DFT (104 atoms): 8 s on one shared H100.", "rev-vdW-DF2 force constants of an adsorbate by finite differences in our DFT code, 4 runs (104 atoms): 495 to 875 s each on 16 vCPUs (AMD EPYC, Intel Xeon)."]}